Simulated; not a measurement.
{"formula": "TaNb2Se4S2", "space_group": "Cm", "property": "orbital make-up of the electronic states", "method": {"name": "r²SCAN+rVV10, with Löwdin's projections of the states", "program": "our DFT code", "known_error": "In our tests on 61 crystals, our DFT code and VASP agreed within 0.05 eV on a centre and 1 point on a share nine times in ten, but another choice of orbitals often changes a share by 10 to 60% of itself, and typically moves a centre by 0.1 eV, or by 0.3 for an early metal's d and 0.7 for a metal's p."}, "notes": ["Our DFT code projects the states on free atoms' orbitals, made orthogonal by Löwdin's method, and our own script averages over energy, so counts and shares are approximate.", "A shell's centre is the mean energy of the middle 80% of its filled states, over all its element's atoms, and its marks are the means around their 10% and 90% points. Its count includes its share of the bonds, so a formally empty shell has one too.", "Energies are from the Fermi level, and states are counted down to −17 eV. A shell may have gaps between its marks, so its centre is a mean and needn't be a level. Weight in a distant band can pull a mark far out, and the centre too.", "Densities of states are of both spins, and are converged to about 5%, except beside narrow peaks and in dips. Those at the Fermi level are averaged over about 0.1 eV, so beside a steep edge they take in its tail.", "The rest of the states lies in shells that aren't named, such as most elements' outer s, or in no orbital, as between the atoms. Most metals' empty p shells aren't projected on, so their neighbours' counts and shares take in part of that weight.", "These states are calculated without spin–orbit coupling, which would split Se 4p and Ta 5d.", "The remaining notes are on the crystal's structure and ground state.", "r²SCAN+rVV10 can give a metal moments that are too large, or that the real one lacks, and can choose the wrong order."], "caution": "The crystal's structure or ground state is in some doubt; see the notes after the results.", "structure": {"cell": {"a": 5.909, "b": 3.415, "c": 19.308, "beta": 95.94}, "sites": [["Ta", "2a", 0, 0, 0], ["Nb", "2a", 0.2206, 0, 0.6721], ["Nb", "2a", 0.437, 0, 0.331], ["Se", "2a", 0.0745, 0, 0.2431], ["Se", "2a", 0.1338, 0, 0.4189], ["Se", "2a", 0.5238, 0, 0.5843], ["Se", "2a", 0.5832, 0, 0.76], ["S", "2a", 0.3044, 0, 0.9203], ["S", "2a", 0.3583, 0, 0.0799]], "relaxed_in": "r²SCAN+rVV10", "starting_structure": "a calculated one from the Alexandria database"}, "values": {"filled_shells": {"Ta 5d": {"electrons_per_atom": 3.7, "centre_eV": null, "lower_mark_eV": null, "upper_mark_eV": -0.5}, "Nb 4d": {"electrons_per_atom": 4.1, "centre_eV": -2.63, "lower_mark_eV": null, "upper_mark_eV": -0.4}, "Se 4p": {"electrons_per_atom": 4.3, "centre_eV": -2.72, "lower_mark_eV": -4.8, "upper_mark_eV": -0.9}, "S 3p": {"electrons_per_atom": 4.4, "centre_eV": -3.38, "lower_mark_eV": -5.5, "upper_mark_eV": -1.4}}, "states_at_the_fermi_level_per_eV_per_atom": 0.19, "mean_states_per_eV_per_atom_in_ranges_from_the_fermi_level": {"−1.5 to 0 eV": 0.67, "−0.3 to 0 eV": 0.53, "0 to 0.3 eV": 0.22, "0 to 1.5 eV": 0.22}, "shares_at_the_fermi_level_percent": {"Ta 5d": 36, "Nb 4d": 36, "Se 4p": 15, "S 3p": 8, "the rest": 5}, "states_at_the_fermi_level_per_eV_per_atom_of_its_element": {"Ta 5d": 0.62, "Nb 4d": 0.31, "Se 4p": 0.062, "S 3p": 0.067}}, "ground_state": {"method": "r²SCAN+rVV10", "program": "our DFT code", "energy_above_hull_meV_per_atom": 13, "magnetic_order": "antiferromagnetic", "kind_of_order_is_decided_in_this_method": false}, "notes_on_the_results": {"notes": ["Part of Ta 5d lies far down, among the s bands, which pull its lower mark down to −9.7 eV, and can pull its centre too, which comes out at −3.47 eV, so neither is given as a value.", "Part of Nb 4d lies far down, among the s bands, which pull its lower mark down to −8.0 eV, so that isn't given as a value.", "Within 1.5 eV of the Fermi level the density of states, per eV and atom and averaged over about 0.1 eV, is highest (1.28) at −1.45 eV. It stays above half of that from −1.93 to −1.07 eV, which reaches beyond those 1.5 eV. Within 1.5 eV of the Fermi level it is lowest (0.009) at the upper end of that range.", "The remaining notes are on the crystal's structure and ground state.", "The crystal's structure is within 0.1 Å of space group R3m.", "The crystal's relaxation began in space group P3m1 with 9 atoms in the primitive cell, and didn't keep that symmetry.", "The magnetic order is undecided, since the lowest states are too close to rank with confidence.", "The ground state's bands, in r²SCAN+rVV10, touch or overlap only slightly, and that functional can close a real gap.", "Spin–orbit coupling takes the ground state's density of states at the Fermi level from 0.19 to 0.44 per eV per atom."]}, "run_times": {"this_property": ["Our DFT code, r²SCAN+rVV10 single point with density of states (36 atoms, 300 k-points, 2,166-point k-mesh for the density of states, spin-polarised): 73 min on 16 vCPUs (AMD EPYC)."]}}